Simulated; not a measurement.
{"formula": "Sr2Pd3CuSn4", "space_group": "P-4m2", "property": "surface energy and work function", "of": {"face": "(1 1 2)", "termination": "PdSn, with Sr2PdCuSn2 at 0.69 Å beneath it as cut"}, "method": {"name": "r²SCAN on a slab", "program": "dft"}, "notes": ["The cut breaks 9.7 Sr–Sn (3.52 to 3.61 Å), 7.3 Pd–Sn (2.65 to 2.71 Å), 7.3 Sr–Pd (3.50 to 3.53 Å), 2.4 Cu–Sn (2.65 Å), 2.4 Pd–Cu (3.26 Å), 2.4 Sn–Sn (3.26 Å) and 2.4 Sr–Cu (3.50 Å) bonds per nm², for the two new faces together.", "The slab is bare and stoichiometric. A learned potential (PET-OMat) chose its cut and starting positions, from which r²SCAN relaxed it.", "The values leave out spin–orbit coupling."], "caution": "Some of these results are doubtful; see the notes after them.", "structure": {"cell": {"a": 4.607, "c": 10.844}, "sites": [["Sr", "2g", 0, 0.5, 0.2432], ["Pd", "1a", 0, 0, 0], ["Pd", "2g", 0, 0.5, 0.6323], ["Cu", "1b", 0.5, 0.5, 0], ["Sn", "1c", 0.5, 0.5, 0.5], ["Sn", "1d", 0, 0, 0.5], ["Sn", "2g", 0, 0.5, 0.8796]], "relaxed_in": "r²SCAN", "starting_structure": "a calculated one from the Alexandria database", "slab": {"atoms": 40, "thickness_A": 11.2, "surface_cell": {"a": 6.52, "b": 12.65, "gamma": 90.0}}}, "values": {"surface_energy_J_per_m2": null, "work_function_eV": null}, "ground_state": {"method": "r²SCAN", "program": "dft", "energy_above_hull_meV_per_atom": 16, "magnetic_order": "none"}, "notes_on_the_results": {"notes": ["More than 3.5 Å below the face, neighbouring atoms move 0.5 Å against each other as the slab relaxes, so it may no longer be a piece of this crystal. So its figures are unreliable, and none is given as a value."], "on_the_method": {"known_error": "None applies, since it gives no value."}}, "run_times": {"this_property": ["The learned potential PET-OMat, first guess at the structure, which DFT may not use (10 atoms): 11 s on 4 vCPUs (AMD EPYC).", "The learned potential PET-OMat, screening and relaxations of candidate slabs, 3 runs (at most 112 atoms): from 35 s (1 face) to 4.3 min (13 faces) on 16 vCPUs (AMD EPYC), summing to 5.5 min.", "r²SCAN relaxation in a fixed cell, 4 runs (cell with vacuum): from 99 s (10 atoms, 64 k-points, 4 steps) to 15 min (40 atoms, 18 k-points, 13 steps) on 16 vCPUs (AMD EPYC), summing to 26 min.", "r²SCAN single point, 7 runs: from 14 s (10 atoms, 864 k-points) to 3.4 min (40 atoms, 45 k-points, cell with vacuum) on 16 vCPUs (AMD EPYC), summing to 12 min.", "r²SCAN single point (10 atoms, 144 k-points, cell with vacuum): 98 s on 4 vCPUs (AMD EPYC).", "Together these used 12 vCPU-hours.", "These runs were for 4 cuts of its faces together."]}}